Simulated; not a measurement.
{"formula": "BaCaTc2O8", "space_group": "P-3m1", "property": "effective masses", "method": {"name": "r²SCAN without spin–orbit coupling or phonons, as the bare bands' conductivity masses, averaged over each edge's carriers at 300 K", "program": "The DFT code and BoltzTraP2 26.3.1"}, "notes": ["A carrier's mass is the harmonic mean over directions.", "The distance to the next band is the least at one k-point, among the states within 0.1 eV of the edge.", "The masses are averaged over magnetic domains.", "The moments are held in their order, which a real crystal may have lost at 300 K. Another order, even of nearly the same energy, can halve or double a heavy mass.", "Values are capped at 50 mₑ. A heavier mass is only rough, and the interpolation's noise can make it far too light.", "Coordinates of k are in the reciprocal axes of the conventional cell.", "The remaining notes are on the crystal's structure and ground state.", "r²SCAN can choose the wrong magnetic order, or give one to a crystal that really has none."], "caution": "Some of these results are doubtful; see the notes after them.", "values": {"electron_mass_mₑ": 6.0, "electron_masses_by_direction_mₑ": {"in the ab plane": 4.2, "along c": "over 50"}, "electron_density_of_states_mass_mₑ": 7.0, "effective_density_of_conduction_states_at_300_K_per_cm3": 4.7e+20, "conduction_bottom_at": "Γ", "distance_to_the_next_conduction_band_of_its_spin_eV": 0.39, "hole_mass_mₑ": 8.8, "hole_masses_by_direction_mₑ": {"in the ab plane": 5.9, "along c": "over 50"}, "hole_density_of_states_mass_mₑ": 13, "effective_density_of_valence_states_at_300_K_per_cm3": 1.2e+21, "valence_top_at": "near k = (0.25, 0.25, 0.47)", "distance_to_the_next_valence_band_of_its_spin_eV": "over 3"}, "structure": {"cell": {"a": 5.849, "c": 7.574}, "sites": [["Ba", "1a", 0, 0, 0], ["Ca", "1b", 0, 0, 0.5], ["Tc", "2d", "1/3", "2/3", 0.2211], ["O", "2d", "1/3", "2/3", 0.9903], ["O", "6i", 0.1673, 0.8327, 0.2913]], "relaxed_in": "r²SCAN", "starting_structure": "a calculated one from the Alexandria database"}, "ground_state": {"method": "r²SCAN", "program": "dft", "energy_above_hull_meV_per_atom": 81, "magnetic_order": "antiferromagnetic", "kind_of_order_is_decided_in_this_method": false}, "notes_on_the_results": {"notes": ["Electrons, whose edge lies at Γ: 4.15 mₑ in the ab plane and 58 along c, with a harmonic mean of 6.01. Their density-of-states mass, with all bands and valleys, is 7.03 mₑ. At the edge's own wavevector, the next band of its spin lies 0.48 eV higher. Among the states within 0.1 eV of the edge, that vertical distance falls to about 0.39 eV.", "Holes, whose edge lies at a point near k = (0.25, 0.25, 0.47): 5.88 mₑ in the ab plane and 550 along c, with a harmonic mean of 8.78. Their density-of-states mass, with all bands and valleys, is 13.2 mₑ. At the edge's own wavevector, the next band of its spin lies 3.44 eV lower. Among the states within 0.1 eV of the edge, that vertical distance falls to about 3.19 eV.", "The gap of these bands, 0.28 eV, is well under HSE06's, 1.69, but HSE06 can overstate the gaps of such compounds, so either may be the nearer.", "The real crystal may be a metal, without these band edges.", "The remaining notes are on the crystal's structure and ground state.", "A distortion to a lower symmetry strains the crystal by up to 2.3% and shifts atoms by up to 0.08 Å, which is averaged out in the structure that is given.", "Without a U, the gap in r²SCAN of a compound with moments on an open d shell can be several times too narrow."], "on_the_method": {"known_error": "We have no test on magnets or on bands as narrow as its electrons' and holes', whose masses depend strongly on the functional, and whose real carriers often hop as small polarons."}}, "run_times": {"this_property": ["r²SCAN single point with band energies, 5 runs (12 atoms, 180 k-points, spin-polarised): from 15 s (bands at 1 k-point) to 77 s (bands at 320 k-points) on 16 vCPUs (Intel Xeon), summing to 4.2 min.", "BoltzTraP2, band interpolation and Boltzmann transport (12 atoms, 6 bands, 326 irreducible k-points): 4 s on 4 vCPUs (AMD EPYC).", "Together these used 67 vCPU-minutes."]}}